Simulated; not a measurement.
{"formula": "BaTiSe3", "space_group": "P6_3/mmc", "property": "vacancy", "of": {"defect": "Ba vacancy", "charge": 0}, "method": {"name": "r²SCAN+rVV10 supercell, relaxed in a fixed cell", "program": "dft", "known_error": "In 25 pure metals the vacancy's energy was 0.3 eV from the measured one on average and up to 1.1 eV off; no alloy or metallic compound was checked, and of magnetic compounds only two oxides, whose O vacancies were 0.3 and 0.9 eV too high."}, "notes": ["It is in a supercell of 60 atoms that repeats every 12.0 Å.", "In the compound the chemical potential of Ba is at most its element's, and wherever it is lower, the vacancy costs less by as much."], "caution": "Some of these results are doubtful; see the notes after them.", "values": {"formation_energy_with_its_atom_put_in_its_element_eV": 6.51, "the_same_with_no_atom_moved_eV": 6.63, "element_as": "bcc Ba (space group Im-3m)", "change_of_net_moment_muB": 0.0}, "structure": {"cell": {"a": 7.028, "c": 6.008}, "sites": [["Ba", "2c", "1/3", "2/3", 0.25], ["Ti", "2a", 0, 0, 0], ["Se", "6h", 0.8306, 0.6612, 0.25]], "relaxed_in": "r²SCAN+rVV10", "starting_structure": "a calculated one from the Materials Project"}, "ground_state": {"method": "r²SCAN+rVV10", "program": "dft", "energy_above_hull_meV_per_atom": 5, "magnetic_order": "none"}, "notes_on_the_results": {"notes": ["Another defect let the crystal relax to a form that is 11 meV per atom lower, so the crystal is unstable at 0 K, and these numbers are for the undistorted form.", "Relaxing moves the nearest atoms: 12 Se by 0.02 Å outwards.", "A learned potential (PET-OMat) finds the crystal itself ready to distort, which may be its own error, so DFT started from the undistorted crystal. Other minima weren't looked for, and one may be lower."]}, "run_times": {"this_property": ["The learned potential PET-OMat, relaxations of a supercell with a vacancy (59 atoms, 1 defect position): 41 s on 16 vCPUs (AMD EPYC).", "r²SCAN+rVV10 relaxation in a fixed cell, 2 runs (3×3×3 k-mesh, 5 steps): 60 s (59 atoms) and 61 s (60 atoms) on 16 vCPUs (AMD EPYC).", "r²SCAN+rVV10 single point, 5 runs: from 11 s (10 atoms, 750 k-points) to 85 s (59 atoms, 3×3×3 k-mesh, spin-polarised) on 16 vCPUs (AMD EPYC), summing to 5.0 min.", "r²SCAN+rVV10 single point (10 atoms, 162 k-points): 16 s on 4 vCPUs (AMD EPYC).", "Together these used 2.1 vCPU-hours.", "Its runs, timed or not, include those on the perfect crystal, but not any shared ones behind its element's energy."]}}